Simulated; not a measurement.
{"formula": "Zn3GaRhO6", "space_group": "R3m", "property": "Seebeck coefficient against doping and temperature", "of": {"carriers": "holes"}, "method": {"name": "Boltzmann equation at a constant relaxation time, on HSE06's bands with spin–orbit coupling, as our own script fitted them to its levels and r²SCAN's", "program": "The DFT code and BoltzTraP2 26.3.1", "known_error": "In our tests on 16 doped crystals with gaps under 1 eV in r²SCAN, it missed 66 measured coefficients by 20 μV/K in the median, and nine in ten by under 70. Our checks add no k-points between the lines that a note describes, so a value can occasionally be off by several times what they show, above all where many bands cross near an edge, as in a supercell."}, "notes": ["Each mass is that of one parabolic band with as many holes and the same conductivity or Seebeck coefficient.", "While one sign of carrier conducts, the coefficient depends on how the relaxation time changes with energy, and not on its length. The second set of values has scattering in proportion to the density of states, which in doped crystals missed measurements by more, nearly always falling short, and sometimes had the wrong sign.", "Doping only moves the Fermi level in the static crystal's bands, which is crude at 10²¹ per cm³. Phonon drag and polarons are left out, and whether the crystal can be so doped or so heated isn't calculated.", "The remaining notes are on the crystal's structure and ground state.", "The gap of an oxide of Zn, Cd, In or tetravalent Sn in r²SCAN is often half the real one."], "caution": "Some of these results are doubtful; see the notes after them.", "structure": {"cell": {"a": 3.224, "c": 41.029}, "sites": [["Zn", "3a", 0, 0, 0], ["Zn", "3a", 0, 0, 0.1286], ["Zn", "3a", 0, 0, 0.5258], ["Ga", "3a", 0, 0, 0.3976], ["Rh", "3a", 0, 0, 0.2629], ["O", "3a", 0, 0, 0.0644], ["O", "3a", 0, 0, 0.1766], ["O", "3a", 0, 0, 0.3493], ["O", "3a", 0, 0, 0.4461], ["O", "3a", 0, 0, 0.5735], ["O", "3a", 0, 0, 0.9524]], "relaxed_in": "r²SCAN", "starting_structure": "a calculated one, made by putting other elements into a structure from the Materials Project or the Crystallography Open Database and relaxing it with the learned potential PET-OMat"}, "values": {"net_doping_per_cm3": [1e+18, 1e+19, 1e+20, 1e+21], "seebeck_coefficient_microvolt_per_K": {"300 K": [737, 538, 338, 124], "600 K": [770, 571, 372, 162], "900 K": [791, 592, 393, 187]}, "seebeck_coefficient_with_scattering_by_density_of_states_microvolt_per_K": {"300 K": [773, 575, 374, 150], "600 K": [793, 594, 394, 177], "900 K": [796, 597, 397, 183]}, "seebeck_coefficient_by_axis_microvolt_per_K": {"a": {"300 K": [741, 543, 342, 125], "600 K": [771, 573, 373, 162], "900 K": [792, 593, 394, 187]}, "c": {"300 K": [590, 391, 186, null], "600 K": [null, null, null, null], "900 K": [null, null, null, null]}}, "conductivity_over_relaxation_time_1e18_per_ohm_m_s": {"300 K": [0.0037, 0.037, 0.38, 4.6], "600 K": [0.0047, 0.047, 0.48, 5.4], "900 K": [0.0052, 0.052, 0.53, 5.7]}, "conductivity_over_relaxation_time_by_axis_1e18_per_ohm_m_s": {"a": {"300 K": [0.0054, 0.054, 0.55, 6.9], "600 K": [0.007, 0.07, 0.71, 8.0], "900 K": [0.0078, 0.078, 0.79, 8.5]}, "c": {"300 K": [0.00035, 0.0034, 0.03, null], "600 K": [null, null, null, null], "900 K": [null, null, null, null]}}, "fermi_level_below_the_valence_band_top_eV": {"300 K": [-0.17, -0.11, -0.05, 0.04], "600 K": [-0.36, -0.24, -0.12, 0.04], "900 K": [-0.56, -0.38, -0.2, 0.01]}, "conductivity_mass_in_electron_masses": {"300 K": [7.6, 7.5, 7.4, 6.1], "600 K": [6.0, 6.0, 5.9, 5.3], "900 K": [5.4, 5.4, 5.3, 5.0]}, "seebeck_mass_in_electron_masses": {"300 K": [6.6, 6.6, 6.4, 4.7], "600 K": [4.3, 4.2, 4.2, 3.4], "900 K": [3.3, 3.3, 3.3, 2.9]}, "highest_power_factor_over_relaxation_time_1e10_W_per_m_K2_s": {"300 K": 7.7, "600 K": 14, "900 K": 20}, "doping_at_that_power_factor_per_cm3": {"300 K": 6e+20, "600 K": 9e+20, "900 K": 1e+21}, "seebeck_coefficient_at_that_power_factor_microvolt_per_K": {"300 K": 170, "600 K": 173, "900 K": 187}, "gap_of_these_bands_eV": 2.3}, "ground_state": {"method": "r²SCAN", "program": "dft", "energy_above_hull_meV_per_atom": 32, "magnetic_order": "none"}, "notes_on_the_results": {"notes": ["The holes are so heavy that they may hop rather than move in bands, which the calculation assumes.", "The bands are r²SCAN's, corrected by a fit to HSE06's own levels at 50 k-points. Near the edges the fit misses a point that is left out of it by about 1 meV, on average.", "The bands have a gap of 2.30 eV, against a gap of 0.85 eV in r²SCAN with spin–orbit coupling.", "The sums count the calculated bands' states within 1.2 eV of the band edges, with BoltzTraP2's limit on the Fermi function's argument (fd._FD_XMAX) set to 60. For the second set, our script finds the mean squared velocity at each energy in bins of 0.005 meV, on up to eight randomly shifted k-meshes.", "BoltzTraP2 interpolated the bands from 967 k-points that symmetry leaves distinct, and misses further points near the edges by about 1 meV. The crystal's lattice planes lie up to 13.7 Å apart, so each k-point near a band edge was put on a line of 16 across the zone, at right angles to those planes. As a check, the sums were repeated with lines of half as many, and with a Fourier series that is smoother from one line to the next, each time with other random shifts. That changes the given tables of Seebeck coefficients and conductivities by 1% or less, with a coefficient's size taken as at least 86 μV/K and at most 500. The values along an axis are null wherever it conducts under 2% as well as the best, since the fit's errors of a few meV can exceed the bands' own dispersion along it.", "The values without an axis are for grains of all orientations side by side. It can conduct under 5% as well along c as it does at best, so the coefficient there is of little use.", "The highest power factor is sought among the dopings of 10¹⁷ to 10²¹ per cm³ that give the coefficient the carriers' own sign, and leave the Fermi level within 0.5 eV of the gap. At 900 K it is still rising at one of those limits."]}, "run_times": {"this_property": ["r²SCAN+SOC single point with band energies, 4 runs (11 atoms, 196 k-points): from 5 s (bands at 5 k-points) to 29 s (bands at 66 k-points) on 16 vCPUs, summing to 65 s.", "Gaussian-process model of a hybrid's correction to the bands, 3 runs: 2 s each on 4 vCPUs (AMD EPYC), summing to 6 s.", "HSE06+SOC single point with band energies, 2 runs (11 atoms, 25 k-points, light settings): 2.6 min (bands at 20 k-points) and 5.1 min (bands at 25 k-points) on 16 vCPUs (Intel Xeon).", "r²SCAN+SOC single point with band energies, 6 runs (11 atoms, 196 k-points): from 76 s to 2.6 min (both of those: bands at 146 k-points) on 16 vCPUs (Intel Xeon), summing to 11 min.", "BoltzTraP2, band interpolation and Boltzmann transport, 3 runs (11 atoms, 10 bands): from 16 s (491 irreducible k-points) to 40 s (967 irreducible k-points) on 4 vCPUs (AMD EPYC), summing to 86 s.", "Together these used 5.4 vCPU-hours."]}}